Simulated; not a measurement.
{"formula": "SrSnCl4", "space_group": "I-4m2", "property": "spin–orbit splittings at the band edges", "method": {"name": "r²SCAN with spin–orbit coupling", "program": "dft", "known_error": "In our tests on 11 semiconductors with no atom heavier than tellurium, r²SCAN's split-off energies were typically 5% under the measured ones (in Carrier and Wei, arXiv:cond-mat/0403409), while its gaps are usually too narrow, and its spin splittings have had only one test against measurement (Sakano et al., arXiv:1205.3005)."}, "notes": ["The bands, and so the gap, were made self-consistent with spin–orbit coupling, with no atom moved.", "Coordinates of k are in the reciprocal axes of the conventional cell.", "The remaining notes are on the crystal's structure and ground state.", "The gap of a halide in r²SCAN+rVV10 is typically 25 to 35% too narrow, by our tests.", "With spin–orbit coupling a gap in r²SCAN+rVV10 is usually too narrow, so it needn't be nearer the real one than the gap without."], "structure": {"cell": {"a": 5.652, "c": 12.87}, "sites": [["Sr", "2a", 0, 0, 0], ["Sn", "2c", 0, 0.5, 0.25], ["Cl", "4e", 0, 0, 0.226], ["Cl", "4f", 0, 0.5, 0.0304]], "relaxed_in": "r²SCAN+rVV10", "starting_structure": "a calculated one from the Alexandria database"}, "values": {"r²SCAN_gap_without_the_coupling_eV": 2.31, "r²SCAN_gap_with_the_coupling_eV": 2.11, "valence_top_at": "zone-boundary point k = (0.5, 0.5, 0)", "conduction_bottom_at": "zone-boundary point k = (0.5, 0.5, 0)", "valence_spin_splitting_meV": 0, "valence_spin_splitting_coefficient_α_eV_Å": "under 0.05", "conduction_spin_splitting_meV": 9, "conduction_spin_splitting_coefficient_α_eV_Å": 0.28}, "ground_state": {"method": "r²SCAN+rVV10", "program": "dft", "energy_above_hull_meV_per_atom": 112, "magnetic_order": "none"}, "notes_on_the_results": {"notes": ["Without the coupling, neither edge is a threefold level that lies clear of the other bands, so no split-off energy is given.", "Spins at the valence edge: the band's two branches lie within 1 meV of each other. Near the zone-boundary point k = (0.5, 0.5, 0) they have no splitting that is linear in k, or one with a coefficient under 0.05 eV Å. The fit gives about 0.024, which is too small to be resolved here.", "Spins at the conduction edge: the band's two branches lie 9.3 meV apart. The edge lies 0.016 Å⁻¹ from the zone-boundary point k = (0.5, 0.5, 0), where time reversal makes them meet, and under 1 meV lower than the band there. Near that point they part by 2αk, with a linear coefficient α of 0.28 eV Å across [0 0 1] and next to nothing along it. The spins point towards the point or away from it, in a radial pattern. Their component along any one axis makes up at most 61% of their squared length, with each direction of k weighted by its splitting squared. The points that are equivalent to it, or nearly, have other axes, and over them all the share is 50%. Rashba's pattern makes up 0% of the spins' squared length, with the same weights."]}, "run_times": {"this_property": ["r²SCAN single point, 2 runs (6 atoms): 7 s (75 k-points) and 7 s (200 k-points) on 4 vCPUs (Intel Xeon).", "r²SCAN single point with band energies, 2 runs (6 atoms, 75 k-points): 7 s (bands at 35 k-points) and 11 s (bands at 4 k-points) on 4 vCPUs (Intel Xeon).", "r²SCAN+SOC single point with band energies (6 atoms, 75 k-points, with a search for the band edges over many further k-points): 31 s on 16 vCPUs (Intel Xeon).", "Together these used 10 vCPU-minutes."]}}